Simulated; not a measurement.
{"material": "amorphous Al₀.₈Mg₀.₂O₁.₄ on Ge", "family": "amorphous insulators on silicon, germanium and other cubic channels", "design": {"channel": "Ge", "host": "Al", "guest": "Mg", "share": 0.2, "nitrogen": 0}, "what": "one periodic stack of amorphous Al₀.₈Mg₀.₂O₁.₄ and Ge(001), with two interfaces", "formula": "Al52Mg13Ge88O107", "method": "A stack is periodic, with two abrupt interfaces on Ge(001), and has no native oxide, interlayer, hydrogen or fixed charge. The insulator has just enough extra anions to take the electrons of the faces' cut bonds. The insulator was melted and quenched between the faces by the learned potential PET-MAD, with every mass set to 25 u, under restraints that keep the channel whole, its back bonds free of anions, the anions apart and the film unpolarised. Then r²SCAN relaxed it for up to about eight steps at one k-point, with the channel's inner planes held, and lined up the two sides by the potentials at their atoms. The insulator's edges are medians over 6 cells of the glass alone, which PET-MAD quenched and r²SCAN relaxed. They are from PBE0 with 1/ε∞ of exact exchange, in one snapshot of PET-MAD's zero-point and 300 K vibrations. The channel's edges are HSE06's at r²SCAN's lattice, with the valence edge raised as spin–orbit coupling raises r²SCAN's. The code is our DFT code, but for the channel's lattice and spin–orbit shift and the glass's ε∞, which are VASP's.", "check_against_measurements": {"summary": "This method failed its check, against internal photoemission from one group on 12 channels and photoemission from seven groups on silicon. Between channels, a change in the insulator's conduction edge over the channel's valence edge was 0.68 eV off (root mean square), where 0.5 was allowed and predicting no change gives 0.70. A change of insulator was 0.69 eV off for electrons, against 0.64, and 0.87 for holes, against 0.92. Without silica, both were about twice as far off as predicting no change. Against internal photoemission, the conduction edges of insulators other than silica lay 0.5 eV too low on silicon, on average, and 0.5 eV too high on germanium. Barriers for holes were 0.7 eV too high on average, and Al₂O₃'s and HfO₂'s on silicon 0.9 to 2.3 eV too high. Nine of the alloy channels weren't compared, SiGe among them. The channel's gap, which the barrier for electrons subtracts, is unchecked, as are the density, the permittivity and the bonds.", "properties": {}}, "caveats": ["The potential feels no long-range field, and it sets where the ions near the interface end up, and so the interface's dipole. Melting eight pairs again in r²SCAN moved their mean barriers by up to 0.7 eV, and the standard errors leave that out.", "A stack has a gap if r²SCAN gives it over 0.3 eV at its one k-point. The others are averaged in, and the mean is unsound if they are the majority.", "By our own rule, a cell is partly crystallised if its cations' strongest Bragg peak is over half a perfect crystal's. Glassy ones have 0.15 to 0.4 of it, and some lie between.", "The hybrid's gaps of these glasses can miss those of real films by about 2 eV either way. Silica's is 9.9 eV against a measured 8.9 (Afanas'ev and Stesmans, 2000)."], "against_photoemission": "This very pair wasn't compared. In the check's Al₂O₃ on Ge, the insulator's conduction edge over the channel's valence edge is 0.58 eV above one group's measured value, and the barrier for holes is 0.48 eV above what follows from that group's gap of the insulator. This design may miss by another amount.", "this_stack": {"electron_barrier_ev": 2.831, "hole_barrier_ev": 3.533, "r2scan_gap_at_one_k_point_ev": 0.945}, "mean_of_all_stacks": {"electron_barrier_ev": 2.925, "hole_barrier_ev": 3.44, "percent_with_a_gap": 70.0}, "partly_crystallised": false, "strongest_bragg_peak_of_the_cations": 0.153, "mean_atom_of_the_channel_faces": {"bonds_to_insulator_anions": 2.062, "bonds_to_insulator_cations": 0.25, "bonds_along_the_face": 0.0, "share_with_under_four_bonds": 0.0}, "largest_force_left_ev_angstrom": 0.131, "quench_ps": 14.1, "structure_from_learned_potential": {"lattice_angstrom": [[11.361, 0.0, 0.0], [0.0, 11.361, 0.0], [0.0, 0.0, 32.483]], "sites_fractional": [["Ge", 0.0044, 0.9678, 0.4355], ["Ge", 0.2883, 0.2926, 0.4415], ["Ge", 0.9851, 0.4758, 0.4311], ["Ge", 0.275, 0.7475, 0.4304], ["Ge", 0.4588, 0.9723, 0.4431], ["Ge", 0.7799, 0.243, 0.4382], ["Ge", 0.5097, 0.4877, 0.4369], ["Ge", 0.7651, 0.7582, 0.4338], ["Ge", 0.141, 0.375, 0.3928], ["Ge", 0.3696, 0.1254, 0.3987], ["Ge", 0.1354, 0.8626, 0.3901], ["Ge", 0.3968, 0.6194, 0.3906], ["Ge", 0.6353, 0.3604, 0.3958], ["Ge", 0.8933, 0.1165, 0.3936], ["Ge", 0.6176, 0.8835, 0.3976], ["Ge", 0.8728, 0.6188, 0.39], ["Ge", 0.0079, 0.2511, 0.3503], ["Ge", 0.2501, 0.0042, 0.3506], ["Ge", 0.0006, 0.7472, 0.3486], ["Ge", 0.2561, 0.5061, 0.3492], ["Ge", 0.4999, 0.2441, 0.3525], ["Ge", 0.7518, 0.0015, 0.352], ["Ge", 0.5089, 0.7547, 0.3495], ["Ge", 0.7447, 0.4931, 0.3495], ["Ge", 0.125, 0.125, 0.306], ["Ge", 0.375, 0.375, 0.306], ["Ge", 0.125, 0.625, 0.306], ["Ge", 0.375, 0.875, 0.306], ["Ge", 0.625, 0.125, 0.306], ["Ge", 0.875, 0.375, 0.306], ["Ge", 0.625, 0.625, 0.306], ["Ge", 0.875, 0.875, 0.306], ["Ge", 0.0, 0.0, 0.2623], ["Ge", 0.25, 0.25, 0.2623], ["Ge", 0.0, 0.5, 0.2623], ["Ge", 0.25, 0.75, 0.2623], ["Ge", 0.5, 0.0, 0.2623], ["Ge", 0.75, 0.25, 0.2623], ["Ge", 0.5, 0.5, 0.2623], ["Ge", 0.75, 0.75, 0.2623], ["Ge", 0.125, 0.375, 0.2186], ["Ge", 0.375, 0.125, 0.2186], ["Ge", 0.125, 0.875, 0.2186], ["Ge", 0.375, 0.625, 0.2186], ["Ge", 0.625, 0.375, 0.2186], ["Ge", 0.875, 0.125, 0.2186], ["Ge", 0.625, 0.875, 0.2186], ["Ge", 0.875, 0.625, 0.2186], ["Ge", 0.0, 0.25, 0.1749], ["Ge", 0.25, 0.0, 0.1749], ["Ge", 0.0, 0.75, 0.1749], ["Ge", 0.25, 0.5, 0.1749], ["Ge", 0.5, 0.25, 0.1749], ["Ge", 0.75, 0.0, 0.1749], ["Ge", 0.5, 0.75, 0.1749], ["Ge", 0.75, 0.5, 0.1749], ["Ge", 0.125, 0.125, 0.1312], ["Ge", 0.375, 0.375, 0.1312], ["Ge", 0.125, 0.625, 0.1312], ["Ge", 0.375, 0.875, 0.1312], ["Ge", 0.625, 0.125, 0.1312], ["Ge", 0.875, 0.375, 0.1312], ["Ge", 0.625, 0.625, 0.1312], ["Ge", 0.875, 0.875, 0.1312], ["Ge", 0.0041, 0.0029, 0.0841], ["Ge", 0.2457, 0.2516, 0.0848], ["Ge", 0.9966, 0.5097, 0.0857], ["Ge", 0.2454, 0.7549, 0.086], ["Ge", 0.4964, 0.0084, 0.0851], ["Ge", 0.7539, 0.2417, 0.0887], ["Ge", 0.5095, 0.4935, 0.0903], ["Ge", 0.7481, 0.7563, 0.086], ["Ge", 0.1284, 0.3939, 0.0418], ["Ge", 0.362, 0.1213, 0.0383], ["Ge", 0.1261, 0.8819, 0.036], ["Ge", 0.392, 0.6295, 0.052], ["Ge", 0.6264, 0.3611, 0.047], ["Ge", 0.8869, 0.1423, 0.0406], ["Ge", 0.6416, 0.8998, 0.042], ["Ge", 0.8716, 0.6367, 0.0403], ["Ge", 0.9867, 0.2964, 0.9955], ["Ge", 0.2729, 0.9765, 0.9814], ["Ge", 0.9721, 0.779, 0.9916], ["Ge", 0.2807, 0.5101, 0.0045], ["Ge", 0.4686, 0.2794, 0.001], ["Ge", 0.7816, 0.0104, 0.9936], ["Ge", 0.5061, 0.7662, 0.009], ["Ge", 0.7655, 0.4744, 0.0066], ["Al", 0.2501, 0.8015, 0.7378], ["Al", 0.0268, 0.2587, 0.8992], ["O", 0.7908, 0.4968, 0.5318], ["Al", 0.7272, 0.018, 0.7782], ["Al", 0.5249, 0.7933, 0.6941], ["Al", 0.0341, 0.8093, 0.5674], ["Mg", 0.7184, 0.4935, 0.6568], ["Al", 0.0912, 0.8331, 0.9115], ["O", 0.3009, 0.8558, 0.6205], ["Al", 0.1596, 0.2974, 0.5356], ["Al", 0.4429, 0.3708, 0.7965], ["Al", 0.8281, 0.7748, 0.665], ["Mg", 0.5409, 0.6471, 0.8164], ["O", 0.2342, 0.3239, 0.583], ["O", 0.1899, 0.0957, 0.8026], ["O", 0.6047, 0.2632, 0.8724], ["Mg", 0.8688, 0.0247, 0.8992], ["O", 0.0185, 0.361, 0.5443], ["Al", 0.9289, 0.1641, 0.7334], ["O", 0.3099, 0.34, 0.6661], ["O", 0.9807, 0.3602, 0.6845], ["O", 0.0432, 0.2298, 0.9513], ["Al", 0.6205, 0.6004, 0.937], ["Al", 0.3162, 0.7746, 0.8488], ["Al", 0.2038, 0.0879, 0.7473], ["O", 0.469, 0.9974, 0.5851], ["Al", 0.8585, 0.3505, 0.8577], ["O", 0.9145, 0.304, 0.7562], ["Mg", 0.912, 0.0766, 0.6398], ["Al", 0.9099, 0.4106, 0.5102], ["O", 0.7533, 0.0794, 0.9457], ["O", 0.5572, 0.236, 0.7053], ["Al", 0.9151, 0.8854, 0.7718], ["O", 0.405, 0.3868, 0.4571], ["O", 0.2858, 0.0895, 0.6288], ["Mg", 0.2065, 0.5523, 0.7744], ["Al", 0.4215, 0.4301, 0.6397], ["Al", 0.6155, 0.9272, 0.8571], ["Al", 0.7879, 0.9339, 0.5818], ["O", 0.6969, 0.7889, 0.6979], ["O", 0.3145, 0.0697, 0.9394], ["O", 0.0034, 0.5218, 0.4836], ["O", 0.7584, 0.6571, 0.6333], ["O", 0.1176, 0.9336, 0.57], ["O", 0.3708, 0.6231, 0.8314], ["O", 0.6341, 0.115, 0.6373], ["Al", 0.5359, 0.1572, 0.8406], ["O", 0.2176, 0.948, 0.7232], ["Mg", 0.3471, 0.3048, 0.9214], ["Mg", 0.1588, 0.4378, 0.8585], ["Al", 0.2163, 0.4858, 0.5898], ["Al", 0.8225, 0.4502, 0.7573], ["O", 0.1961, 0.5257, 0.5394], ["O", 0.5101, 0.8359, 0.833], ["Mg", 0.6193, 0.159, 0.9218], ["Al", 0.0017, 0.3619, 0.6344], ["O", 0.2116, 0.858, 0.9447], ["O", 0.3651, 0.8523, 0.4571], ["O", 0.0237, 0.8375, 0.8053], ["Al", 0.252, 0.2113, 0.8318], ["Al", 0.5385, 0.0382, 0.539], ["Al", 0.567, 0.3894, 0.7132], ["O", 0.1485, 0.6835, 0.737], ["O", 0.8202, 0.4187, 0.8114], ["Al", 0.9827, 0.5875, 0.6254], ["Al", 0.7439, 0.138, 0.5347], ["O", 0.7555, 0.157, 0.4807], ["O", 0.3797, 0.1669, 0.861], ["O", 0.3608, 0.7699, 0.7005], ["O", 0.2975, 0.449, 0.894], ["O", 0.8875, 0.8595, 0.4529], ["O", 0.7168, 0.4245, 0.7173], ["O", 0.6744, 0.6759, 0.8508], ["Al", 0.3241, 0.7445, 0.949], ["Al", 0.4537, 0.865, 0.7834], ["Al", 0.6786, 0.6025, 0.5163], ["O", 0.6787, 0.3627, 0.6111], ["Mg", 0.132, 0.956, 0.8378], ["O", 0.4506, 0.2955, 0.6113], ["Al", 0.0325, 0.3832, 0.7321], ["O", 0.5194, 0.6969, 0.9605], ["Al", 0.5903, 0.2378, 0.6038], ["Al", 0.4885, 0.1366, 0.7466], ["Al", 0.6125, 0.4189, 0.8694], ["O", 0.8839, 0.4615, 0.6145], ["O", 0.2038, 0.6452, 0.4609], ["Mg", 0.3187, 0.9491, 0.6716], ["O", 0.3293, 0.1821, 0.7335], ["O", 0.0794, 0.1543, 0.7256], ["O", 0.7522, 0.8949, 0.8804], ["O", 0.4996, 0.944, 0.6761], ["O", 0.5063, 0.0371, 0.4872], ["Al", 0.0441, 0.7015, 0.8348], ["O", 0.3669, 0.7156, 0.899], ["O", 0.5468, 0.7641, 0.7539], ["Al", 0.3021, 0.9776, 0.5878], ["O", 0.296, 0.0335, 0.537], ["O", 0.3871, 0.8546, 0.9849], ["Al", 0.3063, 0.2379, 0.6222], ["O", 0.3565, 0.3847, 0.9814], ["O", 0.6448, 0.0681, 0.7376], ["O", 0.8822, 0.0424, 0.7676], ["O", 0.4327, 0.4091, 0.7429], ["O", 0.8955, 0.2037, 0.8754], ["O", 0.0069, 0.7292, 0.9412], ["O", 0.159, 0.2536, 0.8724], ["Al", 0.7842, 0.4071, 0.5771], ["O", 0.3085, 0.8047, 0.7891], ["O", 0.5408, 0.4705, 0.6687], ["O", 0.0257, 0.9572, 0.8892], ["O", 0.1536, 0.7627, 0.8668], ["O", 0.0999, 0.4796, 0.6254], ["Al", 0.5596, 0.9735, 0.628], ["O", 0.5315, 0.5226, 0.9002], ["O", 0.0684, 0.9853, 0.4828], ["O", 0.8832, 0.3619, 0.4569], ["O", 0.5209, 0.7143, 0.6457], ["O", 0.5084, 0.2284, 0.7925], ["O", 0.9079, 0.6726, 0.8604], ["O", 0.0493, 0.6864, 0.5951], ["O", 0.2125, 0.277, 0.4865], ["O", 0.6616, 0.8715, 0.6079], ["O", 0.6009, 0.1834, 0.5533], ["O", 0.9897, 0.4104, 0.885], ["Mg", 0.8856, 0.5328, 0.9171], ["O", 0.0403, 0.7397, 0.5149], ["Mg", 0.7928, 0.5804, 0.8258], ["O", 0.5471, 0.4598, 0.8214], ["O", 0.9129, 0.7919, 0.7294], ["O", 0.0837, 0.1587, 0.5395], ["Al", 0.1474, 0.0237, 0.5273], ["O", 0.1831, 0.4102, 0.7396], ["O", 0.9915, 0.22, 0.6168], ["O", 0.7589, 0.8649, 0.7837], ["O", 0.6538, 0.4886, 0.9707], ["O", 0.9502, 0.6613, 0.6712], ["O", 0.5319, 0.0296, 0.8882], ["O", 0.339, 0.5419, 0.6166], ["O", 0.2985, 0.9303, 0.8616], ["Mg", 0.3516, 0.7063, 0.6392], ["Al", 0.3031, 0.3313, 0.7203], ["O", 0.8546, 0.0834, 0.5748], ["O", 0.8809, 0.9009, 0.9744], ["O", 0.2955, 0.3512, 0.8121], ["O", 0.6183, 0.654, 0.5604], ["O", 0.5896, 0.5551, 0.4758], ["Al", 0.3723, 0.0324, 0.8907], ["O", 0.7589, 0.4425, 0.8853], ["O", 0.6497, 0.0517, 0.8236], ["Al", 0.1235, 0.6112, 0.5046], ["O", 0.4983, 0.242, 0.9497], ["Al", 0.9579, 0.206, 0.5649], ["O", 0.8869, 0.4125, 0.9749], ["Al", 0.7787, 0.7425, 0.8825], ["Al", 0.8991, 0.791, 0.5032], ["Al", 0.6323, 0.7161, 0.6086], ["O", 0.8329, 0.1392, 0.6897], ["Al", 0.6778, 0.1398, 0.6908], ["O", 0.6892, 0.9867, 0.5392], ["Al", 0.7101, 0.7482, 0.7503], ["O", 0.825, 0.2826, 0.5447], ["O", 0.7615, 0.6616, 0.9283], ["Al", 0.9998, 0.6629, 0.7227], ["O", 0.1072, 0.5669, 0.8213], ["O", 0.7517, 0.6092, 0.7683], ["Al", 0.3874, 0.5662, 0.8828], ["O", 0.8693, 0.9054, 0.6346], ["O", 0.4415, 0.0058, 0.7682], ["O", 0.2551, 0.6175, 0.9673], ["O", 0.8825, 0.8434, 0.5526], ["O", 0.7723, 0.7066, 0.4878], ["O", 0.9624, 0.5241, 0.7444]]}, "structure_after_r2scan": {"lattice_angstrom": [[11.361, 0.0, 0.0], [0.0, 11.361, 0.0], [0.0, 0.0, 32.483]], "sites_fractional": [["Ge", 0.9989, 0.9685, 0.4341], ["Ge", 0.2782, 0.2913, 0.4429], ["Ge", 0.9763, 0.4768, 0.4324], ["Ge", 0.2687, 0.7492, 0.4311], ["Ge", 0.4514, 0.9737, 0.4427], ["Ge", 0.7725, 0.2439, 0.4387], ["Ge", 0.501, 0.4844, 0.4365], ["Ge", 0.7603, 0.7608, 0.4327], ["Ge", 0.1346, 0.3771, 0.3944], ["Ge", 0.3635, 0.1259, 0.3989], ["Ge", 0.1302, 0.8623, 0.3897], ["Ge", 0.3905, 0.62, 0.3916], ["Ge", 0.6289, 0.3596, 0.396], ["Ge", 0.8877, 0.1188, 0.3942], ["Ge", 0.6122, 0.8841, 0.398], ["Ge", 0.8677, 0.6186, 0.3905], ["Ge", 0.0061, 0.2507, 0.3503], ["Ge", 0.2477, 0.0028, 0.3499], ["Ge", 0.9978, 0.7448, 0.3481], ["Ge", 0.2531, 0.5046, 0.3493], ["Ge", 0.4964, 0.2422, 0.3518], ["Ge", 0.7496, 0.0001, 0.3517], ["Ge", 0.506, 0.7524, 0.3494], ["Ge", 0.7419, 0.4907, 0.3493], ["Ge", 0.125, 0.125, 0.306], ["Ge", 0.375, 0.375, 0.306], ["Ge", 0.125, 0.625, 0.306], ["Ge", 0.375, 0.875, 0.306], ["Ge", 0.625, 0.125, 0.306], ["Ge", 0.875, 0.375, 0.306], ["Ge", 0.625, 0.625, 0.306], ["Ge", 0.875, 0.875, 0.306], ["Ge", 0.0, 0.0, 0.2623], ["Ge", 0.25, 0.25, 0.2623], ["Ge", 0.0, 0.5, 0.2623], ["Ge", 0.25, 0.75, 0.2623], ["Ge", 0.5, 0.0, 0.2623], ["Ge", 0.75, 0.25, 0.2623], ["Ge", 0.5, 0.5, 0.2623], ["Ge", 0.75, 0.75, 0.2623], ["Ge", 0.125, 0.375, 0.2186], ["Ge", 0.375, 0.125, 0.2186], ["Ge", 0.125, 0.875, 0.2186], ["Ge", 0.375, 0.625, 0.2186], ["Ge", 0.625, 0.375, 0.2186], ["Ge", 0.875, 0.125, 0.2186], ["Ge", 0.625, 0.875, 0.2186], ["Ge", 0.875, 0.625, 0.2186], ["Ge", 0.0, 0.25, 0.1749], ["Ge", 0.25, 0.0, 0.1749], ["Ge", 0.0, 0.75, 0.1749], ["Ge", 0.25, 0.5, 0.1749], ["Ge", 0.5, 0.25, 0.1749], ["Ge", 0.75, 0.0, 0.1749], ["Ge", 0.5, 0.75, 0.1749], ["Ge", 0.75, 0.5, 0.1749], ["Ge", 0.125, 0.125, 0.1312], ["Ge", 0.375, 0.375, 0.1312], ["Ge", 0.125, 0.625, 0.1312], ["Ge", 0.375, 0.875, 0.1312], ["Ge", 0.625, 0.125, 0.1312], ["Ge", 0.875, 0.375, 0.1312], ["Ge", 0.625, 0.625, 0.1312], ["Ge", 0.875, 0.875, 0.1312], ["Ge", 0.0036, 0.0028, 0.0841], ["Ge", 0.2437, 0.2505, 0.0849], ["Ge", 0.9936, 0.509, 0.0863], ["Ge", 0.2454, 0.7562, 0.0866], ["Ge", 0.4932, 0.0078, 0.0855], ["Ge", 0.7515, 0.2439, 0.0894], ["Ge", 0.5079, 0.4941, 0.0913], ["Ge", 0.7468, 0.756, 0.0868], ["Ge", 0.1204, 0.3903, 0.0418], ["Ge", 0.3514, 0.1111, 0.0389], ["Ge", 0.1195, 0.8742, 0.0359], ["Ge", 0.3911, 0.63, 0.0531], ["Ge", 0.6203, 0.3597, 0.0483], ["Ge", 0.8792, 0.139, 0.0416], ["Ge", 0.6335, 0.8923, 0.0422], ["Ge", 0.8626, 0.6307, 0.0411], ["Ge", 0.9718, 0.2942, 0.9965], ["Ge", 0.2632, 0.9578, 0.9817], ["Ge", 0.9621, 0.772, 0.9936], ["Ge", 0.2753, 0.5107, 0.0087], ["Ge", 0.463, 0.2692, 0.0063], ["Ge", 0.7722, 0.004, 0.9962], ["Ge", 0.5034, 0.7568, 0.0065], ["Ge", 0.7447, 0.4786, 0.006], ["Al", 0.2291, 0.7936, 0.7375], ["Al", 0.0039, 0.2473, 0.8996], ["O", 0.7788, 0.5038, 0.5334], ["Al", 0.7028, 0.0189, 0.7799], ["Al", 0.5037, 0.7935, 0.6939], ["Al", 0.0179, 0.8153, 0.5675], ["Mg", 0.6943, 0.4949, 0.6578], ["Al", 0.083, 0.8232, 0.9132], ["O", 0.2831, 0.8551, 0.6199], ["Al", 0.1428, 0.2899, 0.5368], ["Al", 0.4209, 0.368, 0.7986], ["Al", 0.7991, 0.7745, 0.6612], ["Mg", 0.5296, 0.6469, 0.8175], ["O", 0.2121, 0.3247, 0.5848], ["O", 0.1661, 0.0869, 0.8022], ["O", 0.5751, 0.2484, 0.8748], ["Mg", 0.8524, 0.0138, 0.9019], ["O", 0.0045, 0.3609, 0.5444], ["Al", 0.9118, 0.1509, 0.7344], ["O", 0.2884, 0.3386, 0.6687], ["O", 0.9705, 0.3604, 0.6864], ["O", 0.0213, 0.2247, 0.9521], ["Al", 0.6079, 0.5974, 0.9289], ["Al", 0.288, 0.7629, 0.8478], ["Al", 0.1841, 0.0802, 0.7477], ["O", 0.4493, 0.9982, 0.5858], ["Al", 0.8309, 0.3379, 0.8611], ["O", 0.9032, 0.2906, 0.7583], ["Mg", 0.8865, 0.0821, 0.6404], ["Al", 0.8965, 0.416, 0.5112], ["O", 0.7349, 0.0662, 0.9481], ["O", 0.5356, 0.2353, 0.707], ["Al", 0.8847, 0.8769, 0.7798], ["O", 0.3943, 0.387, 0.4576], ["O", 0.2637, 0.0889, 0.6299], ["Mg", 0.1969, 0.5545, 0.7798], ["Al", 0.4011, 0.4284, 0.6427], ["Al", 0.5999, 0.92, 0.8572], ["Al", 0.7673, 0.9387, 0.5815], ["O", 0.6815, 0.7846, 0.6983], ["O", 0.3064, 0.0518, 0.9415], ["O", 0.9933, 0.5247, 0.4847], ["O", 0.7359, 0.6556, 0.6312], ["O", 0.1137, 0.9316, 0.568], ["O", 0.3408, 0.6109, 0.8267], ["O", 0.6138, 0.1169, 0.6381], ["Al", 0.5094, 0.1481, 0.8393], ["O", 0.2037, 0.942, 0.7237], ["Mg", 0.3821, 0.3611, 0.9297], ["Mg", 0.1325, 0.424, 0.8588], ["Al", 0.1962, 0.4867, 0.5916], ["Al", 0.806, 0.4169, 0.7605], ["O", 0.1797, 0.5429, 0.5435], ["O", 0.5011, 0.8241, 0.8315], ["Mg", 0.5949, 0.1389, 0.9234], ["Al", 0.9831, 0.3662, 0.636], ["O", 0.2082, 0.84, 0.9449], ["O", 0.3573, 0.8551, 0.4577], ["O", 0.0007, 0.8356, 0.8109], ["Al", 0.2304, 0.2008, 0.8321], ["Al", 0.5143, 0.0442, 0.5394], ["Al", 0.5456, 0.3878, 0.7163], ["O", 0.1199, 0.6807, 0.7401], ["O", 0.7883, 0.4037, 0.8141], ["Al", 0.9575, 0.5937, 0.6286], ["Al", 0.7223, 0.143, 0.5354], ["O", 0.7444, 0.1607, 0.4818], ["O", 0.3578, 0.1461, 0.8581], ["O", 0.337, 0.7615, 0.6995], ["O", 0.2705, 0.4421, 0.8941], ["O", 0.881, 0.862, 0.4526], ["O", 0.6949, 0.4223, 0.7228], ["O", 0.6349, 0.6514, 0.8718], ["Al", 0.3291, 0.7305, 0.9472], ["Al", 0.4335, 0.867, 0.7845], ["Al", 0.666, 0.6062, 0.5156], ["O", 0.6575, 0.3667, 0.6114], ["Mg", 0.1105, 0.9539, 0.8396], ["O", 0.4296, 0.2951, 0.6138], ["Al", 0.0153, 0.3826, 0.7346], ["O", 0.5042, 0.6955, 0.9555], ["Al", 0.5697, 0.2407, 0.6045], ["Al", 0.4669, 0.136, 0.7487], ["Al", 0.5851, 0.4013, 0.8728], ["O", 0.8624, 0.4637, 0.6177], ["O", 0.1938, 0.652, 0.4626], ["Mg", 0.2969, 0.9466, 0.6709], ["O", 0.3084, 0.1788, 0.7353], ["O", 0.0591, 0.1381, 0.7243], ["O", 0.735, 0.8845, 0.8818], ["O", 0.4784, 0.9437, 0.6759], ["O", 0.4903, 0.0438, 0.4869], ["Al", 0.0173, 0.6915, 0.8366], ["O", 0.3521, 0.7, 0.8951], ["O", 0.5232, 0.7838, 0.75], ["Al", 0.2808, 0.9791, 0.588], ["O", 0.2828, 0.0498, 0.5386], ["O", 0.3799, 0.8432, 0.9867], ["Al", 0.2851, 0.2374, 0.6241], ["O", 0.3597, 0.3862, 0.9894], ["O", 0.6205, 0.0656, 0.7388], ["O", 0.8595, 0.0339, 0.769], ["O", 0.4108, 0.4077, 0.7452], ["O", 0.8686, 0.192, 0.8784], ["O", 0.9984, 0.7232, 0.9438], ["O", 0.1244, 0.2417, 0.868], ["Al", 0.7657, 0.4125, 0.5782], ["O", 0.2894, 0.8009, 0.789], ["O", 0.5214, 0.4685, 0.6716], ["O", 0.0128, 0.949, 0.8932], ["O", 0.132, 0.7459, 0.8682], ["O", 0.0771, 0.4881, 0.6263], ["Al", 0.5398, 0.9742, 0.6281], ["O", 0.4939, 0.4897, 0.9061], ["O", 0.0683, 0.9876, 0.4804], ["O", 0.8722, 0.3656, 0.458], ["O", 0.5022, 0.714, 0.6453], ["O", 0.4952, 0.2316, 0.7929], ["O", 0.8766, 0.6642, 0.8596], ["O", 0.0112, 0.7018, 0.5996], ["O", 0.2021, 0.2782, 0.4885], ["O", 0.6428, 0.8716, 0.6082], ["O", 0.579, 0.189, 0.5538], ["O", 0.9617, 0.3991, 0.8869], ["Mg", 0.8662, 0.5161, 0.9219], ["O", 0.0242, 0.7426, 0.5165], ["Mg", 0.7531, 0.5652, 0.832], ["O", 0.5177, 0.4557, 0.8275], ["O", 0.8694, 0.7603, 0.7456], ["O", 0.0615, 0.1554, 0.5405], ["Al", 0.1368, 0.0279, 0.5262], ["O", 0.1638, 0.4105, 0.7433], ["O", 0.9688, 0.2252, 0.6176], ["O", 0.7273, 0.8685, 0.7893], ["O", 0.6337, 0.4966, 0.9704], ["O", 0.9213, 0.6669, 0.6756], ["O", 0.5112, 0.0106, 0.8904], ["O", 0.3192, 0.5388, 0.6192], ["O", 0.2749, 0.9165, 0.8625], ["Mg", 0.3322, 0.7051, 0.6391], ["Al", 0.2816, 0.3292, 0.723], ["O", 0.8318, 0.0892, 0.5761], ["O", 0.8738, 0.8966, 0.9778], ["O", 0.2758, 0.3408, 0.8136], ["O", 0.5991, 0.6588, 0.5584], ["O", 0.5819, 0.5511, 0.4754], ["Al", 0.3526, 0.0192, 0.891], ["O", 0.7309, 0.4326, 0.8881], ["O", 0.6317, 0.0514, 0.8265], ["Al", 0.111, 0.6173, 0.5054], ["O", 0.496, 0.2417, 0.9546], ["Al", 0.9374, 0.2099, 0.5656], ["O", 0.8693, 0.4101, 0.9766], ["Al", 0.7631, 0.7345, 0.8891], ["Al", 0.8853, 0.7961, 0.5031], ["Al", 0.6095, 0.717, 0.6069], ["O", 0.8095, 0.1387, 0.692], ["Al", 0.654, 0.138, 0.6921], ["O", 0.6663, 0.9924, 0.5405], ["Al", 0.6892, 0.7521, 0.7527], ["O", 0.8061, 0.2886, 0.546], ["O", 0.7602, 0.6546, 0.9351], ["Al", 0.9689, 0.6542, 0.7277], ["O", 0.0797, 0.5568, 0.8223], ["O", 0.6772, 0.6252, 0.7833], ["Al", 0.364, 0.5516, 0.8777], ["O", 0.8463, 0.9096, 0.6349], ["O", 0.423, 0.0143, 0.7774], ["O", 0.2577, 0.6057, 0.9674], ["O", 0.869, 0.8579, 0.5513], ["O", 0.7599, 0.7114, 0.4872], ["O", 0.9284, 0.5137, 0.748]]}, "definitions": "The barrier for holes is the channel's valence edge less the insulator's, and that for electrons is the insulator's conduction edge less the channel's. By our own rule, the glass's valence edge passes over one filled level for every 20 anions, which in oxides usually puts it 0.2 to 0.7 eV under the highest, and with nitrogen can put it further. Its conduction edge passes over up to as many empty levels that are spread over fewer than ten atoms.", "run_times": ["r²SCAN and HSE06 on the channel's crystal in our DFT code (8 atoms): 44 s on 16 vCPUs (Intel Xeon).", "melt, quench and vibrations of the glass with PET-MAD, 6 runs (120 atoms): 1,024 to 1,135 s each on 4 vCPUs (Intel Xeon).", "r²SCAN relaxation of the glass in our DFT code, 6 runs (120 atoms): 125 to 513 s each on 16 vCPUs (AMD EPYC, Intel Xeon).", "levels of the glass in our DFT code, once with HSE06 and twice with dielectric-dependent PBE0, 6 runs (120 atoms): 179 to 343 s each on 16 vCPUs (AMD EPYC, Intel Xeon).", "melt and quench of the insulator on the channel with PET-MAD, 10 runs (260 atoms): 625 to 1,702 s each on 16 vCPUs (AMD EPYC, Intel Xeon).", "r²SCAN relaxation of the stack in our DFT code, 10 runs (260 atoms): 230 to 518 s each on 16 vCPUs (AMD EPYC, Intel Xeon)."]}